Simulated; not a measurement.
{"formula": "PtCu2Zn", "space_group": "Pmmn", "property": "orbital make-up of the electronic states", "method": {"name": "r²SCAN, with Löwdin's projections of the states", "program": "our DFT code", "known_error": "In our tests on 61 crystals, our DFT code and VASP agreed within 0.05 eV on a centre and 1 point on a share nine times in ten, but another choice of orbitals often changes a share by 10 to 60% of itself, and typically moves a centre by 0.1 eV, or by 0.3 for an early metal's d and 0.7 for a metal's p."}, "notes": ["Our DFT code projects the states on free atoms' orbitals, made orthogonal by Löwdin's method, and our own script averages over energy, so counts and shares are approximate.", "A shell's centre is the mean energy of the middle 80% of its filled states, over all its element's atoms, and its marks are the means around their 10% and 90% points. Its count includes its share of the bonds, so a formally empty shell has one too.", "In our tests against measurement (in arXiv:1505.05245 and arXiv:2007.11150), r²SCAN put the d states of Zn and Cd 1.6 to 3.2 eV too high.", "Energies are from the Fermi level, and states are counted down to −12 eV, or −17 for Zn 3d. A shell may have gaps between its marks, so its centre is a mean and needn't be a level. Weight in a distant band can pull a mark far out, and the centre too.", "Densities of states are of both spins, and are converged to about 5%, except beside narrow peaks and in dips. Those at the Fermi level are averaged over about 0.1 eV, so beside a steep edge they take in its tail.", "These states are calculated without spin–orbit coupling, which would split Pt 5d."], "caution": "Some of these results are doubtful; see the notes after them.", "structure": {"origin_choice": 2, "cell": {"a": 4.279, "b": 5.214, "c": 4.636}, "sites": [["Pt", "2a", 0.25, 0.25, 0.1639], ["Cu", "4e", 0.25, 0.5008, 0.6574], ["Zn", "2b", 0.25, 0.75, 0.1672]], "relaxed_in": "r²SCAN", "starting_structure": "a calculated one from the Open Quantum Materials Database"}, "values": {"filled_shells": {"Pt 5d": {"electrons_per_atom": 9.3, "centre_eV": -3.4, "lower_mark_eV": -5.7, "upper_mark_eV": -1.3}, "Cu 3d": {"electrons_per_atom": 9.8, "centre_eV": -2.84, "lower_mark_eV": -4.4, "upper_mark_eV": -1.6}, "Zn 3d": {"electrons_per_atom": 10.0, "centre_eV": -7.52, "lower_mark_eV": -7.8, "upper_mark_eV": -6.6}}, "states_at_the_fermi_level_per_eV_per_atom": 0.3, "mean_states_per_eV_per_atom_in_ranges_from_the_fermi_level": {"−1.5 to 0 eV": 0.68, "−0.3 to 0 eV": 0.32, "0 to 0.3 eV": 0.29, "0 to 1.5 eV": 0.27}, "shares_at_the_fermi_level_percent": {"Pt 5d": 21, "Cu 3d": 17, "Zn 3d": 1, "the rest": 61}, "states_at_the_fermi_level_per_eV_per_atom_of_its_element": {"Pt 5d": 0.25, "Cu 3d": 0.11, "Zn 3d": 0.009}}, "ground_state": {"method": "r²SCAN", "program": "our DFT code", "energy_above_hull_meV_per_atom": 54, "magnetic_order": "none"}, "notes_on_the_results": {"notes": ["Within 1.5 eV of the Fermi level the density of states, per eV and atom and averaged over about 0.1 eV, is highest (2.19) at −1.40 eV. Within 1.5 eV of the Fermi level it is lowest (0.25) at +0.95 eV.", "The rest of the states lies in shells that aren't named, such as most elements' outer s, or in no orbital, as between the atoms. At the Fermi level it is so large that the named shells are a poor description. Most metals' empty p shells aren't projected on, so their neighbours' counts and shares take in part of that weight.", "The remaining notes are on the crystal's structure and ground state.", "The crystal lies 54 meV per atom above another structure of this formula, one built by analogy in space group P4/mmm."]}, "run_times": {"this_property": ["Our DFT code, r²SCAN single point with density of states (8 atoms, 448 k-points, 2,730-point k-mesh for the density of states): 13 s on 16 vCPUs (AMD EPYC)."]}}